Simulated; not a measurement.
{"material": "Pt(001) on CaCO₃(10−14) (calcite structure)", "family": "metal films on oxides and halides", "design": {"metal": "Pt(001)", "substrate": "CaCO3(10-14)"}, "interface": "Pt(001) on CaCO₃(10−14) (calcite structure)", "metal_structure": "fcc", "model": "A clean film on a clean face, at 0 K. It is strained to a common cell with at least six of its atoms to a layer, and never to a smaller one or a multiple of that, even where the two lattices match, so it usually meets the face at many different sites. The work of adhesion is the work to part them, or twice the metal's surface energy if that is less. The contact angle follows from it by the Young–Dupré equation.", "method": "r²SCAN+rVV10 with PAW at 450 eV, in the DFT code. The learned potential PET-MAD searched for the face's reconstruction and the film's placing, and DFT relaxed the lowest that it found, with the ceramic's lower half held and the film's outer layers rigid. There is no dipole correction. Each material's crystal and surface energy, and an insulator's band edges, were calculated once beforehand, and aren't among this design's timed runs.", "check_against_measurements": {"summary": "The work of adhesion was compared with published wetting, mostly read at second hand (Harding 1970, Ogino 1973, Li 1992, Gladkikh 2015, and others). Nearly all is of liquid drops, whose works were divided by 0.78, the median ratio of the liquids' measured tensions to the calculated surface energies. On 46 pairs, changes were 0.73 J/m² off, against 0.84 for predicting none, but changes of substrate alone were no better than predicting none, and Fe, Co and Ni on silica came out about 1 J/m² too low. So the least change is supported only for a change of metal. A single contact angle, fitted to all pairs, does better, at 0.60. Pairs that reacted in the laboratory were left out, though some are allowed here, such as Ti on MgO. The angle was not scored, and the height and the barrier are unchecked. Three pairs that were found later, on Y₂O₃ and BaTiO₃, were missed by 0.4 to 0.6 J/m², and leave those figures nearly as they are. Only 16 of the listed crystals were compared, so the rest are unchecked, as are films of Sb, Bi and compounds.", "properties": {"work of adhesion": {"bar": "missed, with an error in a change of 0.73 J/m² where at most 0.45 was allowed, and 73% of signs right where 80% were needed", "least_change_taken_as_resolved": "0.8 J/m²"}}, "failed": {"a work of adhesion's change between two substrates": "an error in a change of 0.68 J/m², against a bar of 0.45 and 0.60 for predicting no change"}}, "work_of_adhesion_J_per_m2": 0.76, "work_to_part_J_per_m2": 0.76, "work_to_part_before_sides_relax_J_per_m2": 0.95, "work_to_part_by_PET_MAD_J_per_m2": 0.36, "given_back_as_sides_relax_J_per_m2": {"film": 0.05, "ceramic": 0.14}, "contact_angle_degrees": 134, "metal_surface_energy_J_per_m2": 2.5, "ceramic_surface_energy_mean_of_both_faces_J_per_m2": 0.64, "first_layer_above_highest_ceramic_atom_angstrom": 2.18, "first_layer_to_nearest_ceramic_atom": {"Pt–O": {"least_angstrom": 2.15, "mean_angstrom": 2.96, "film_atoms": 16, "film_atoms_near_the_least": 4, "near_means_within_angstrom": 0.35}, "Pt–Ca": {"least_angstrom": 3.2, "mean_angstrom": 3.43, "film_atoms": 16, "film_atoms_near_the_least": 10, "near_means_within_angstrom": 0.35}, "Pt–C": {"least_angstrom": 2.98, "mean_angstrom": 3.51, "film_atoms": 16, "film_atoms_near_the_least": 4, "near_means_within_angstrom": 0.35}}, "in_the_top_angstrom_of_a_cell_of_the_bare_face": "4 O, 2 C and 2 Ca", "area_angstrom2": 120.4, "film_principal_strains": [0.0237, -0.046], "angle_as_laid_between_film_shortest_in_plane_bond_and_face_shortest_repeat_degrees": 47.0, "k_mesh": [3, 2, 1], "electron_barrier_with_HSE06_edges_eV": 4.59, "ceramic_HSE06_gap_on_its_mesh_eV": 7.19, "barrier_range_over_the_middle_atoms_eV": 0.15, "barrier_definition": "The bulk's HSE06 conduction edge, lined up on the electrostatic potential at the slab's middle atoms, less the slab's r²SCAN+rVV10 Fermi level. The range is the span of those atoms' line-ups. That span is between single sites of a thin, relaxed slab, and isn't the mean's error. In 173 test designs the innermost atoms alone moved the mean by at most about 0.25 eV.", "bulk_HSE06_and_r2SCAN_edges_seconds_on_16_CPUs": 52, "crystals": ["CaCO₃ is indexed in R-3c, with a = 4.994 Å, c = 16.799 Å, as DFT relaxed it. It started from the Crystallography Open Database's entry 9000965, which PET-MAD relaxed first."], "structure_relaxed_by_PET_MAD": {"cell_angstrom": [[-6.827, -4.242, 0.0], [7.906, -12.725, 0.0], [0.0, 0.0, 26.702]], "elements": ["O", "O", "O", "O", "O", "O", "Ca", "Ca", "Ca", "C", "C", "C", "C", "C", "C", "O", "O", "O", "Ca", "Ca", "Ca", "O", "O", "O", "O", "O", "O", "O", "O", "O", "O", "O", "O", "O", "O", "O", "Ca", "Ca", "Ca", "C", "C", "C", "C", "C", "C", "O", "O", "O", "Ca", "Ca", "Ca", "O", "O", "O", "O", "O", "O", "O", "O", "O", "O", "O", "O", "O", "O", "O", "Ca", "Ca", "Ca", "C", "C", "C", "C", "C", "C", "O", "O", "O", "Ca", "Ca", "Ca", "O", "O", "O", "O", "O", "O", "O", "O", "O", "Pt", "Pt", "Pt", "Pt", "Pt", "Pt", "Pt", "Pt", "Pt", "Pt", "Pt", "Pt", "Pt", "Pt", "Pt", "Pt", "Pt", "Pt", "Pt", "Pt", "Pt", "Pt", "Pt", "Pt", "Pt", "Pt", "Pt", "Pt", "Pt", "Pt", "Pt", "Pt", "Pt", "Pt", "Pt", "Pt", "Pt", "Pt", "Pt", "Pt", "Pt", "Pt", "Pt", "Pt", "Pt", "Pt", "Pt", "Pt", "Pt", "Pt", "Pt", "Pt", "Pt", "Pt", "Pt", "Pt", "Pt", "Pt", "Pt", "Pt", "Pt", "Pt", "Pt", "Pt"], "positions_angstrom": [[-0.38, -8.112, 5.501], [-3.015, -3.87, 5.501], [2.256, -12.354, 5.501], [3.876, -7.35, 5.5], [1.241, -3.108, 5.5], [6.512, -11.592, 5.5], [0.221, -11.637, 6.257], [-2.414, -7.395, 6.257], [-5.049, -3.153, 6.257], [-2.728, -10.549, 6.18], [-5.363, -6.307, 6.18], [-0.093, -14.79, 6.18], [0.654, -8.376, 6.18], [-1.981, -4.134, 6.18], [3.29, -12.618, 6.18], [-3.488, -9.5, 6.097], [-6.123, -5.259, 6.097], [-0.853, -13.742, 6.097], [3.62, -9.492, 6.256], [0.985, -5.25, 6.256], [6.255, -13.734, 6.256], [1.256, -9.523, 6.095], [-1.379, -5.281, 6.095], [3.892, -13.764, 6.095], [-1.699, -10.497, 6.98], [-4.334, -6.256, 6.98], [0.937, -14.739, 6.98], [1.159, -7.477, 6.979], [-1.476, -3.235, 6.979], [3.794, -11.718, 6.979], [3.626, -8.748, 8.45], [0.991, -4.506, 8.45], [6.261, -12.989, 8.45], [-1.745, -7.721, 8.451], [-4.381, -3.479, 8.451], [0.89, -11.963, 8.451], [1.618, -7.813, 9.227], [-1.018, -3.572, 9.227], [4.253, -12.055, 9.227], [1.229, -10.995, 9.227], [-1.407, -6.753, 9.227], [-4.042, -2.511, 9.227], [4.642, -8.874, 9.227], [2.007, -4.632, 9.227], [-0.628, -0.39, 9.227], [0.55, -9.902, 9.227], [-2.085, -5.661, 9.227], [3.185, -14.144, 9.227], [-1.796, -9.934, 9.227], [-4.431, -5.692, 9.227], [0.839, -14.176, 9.227], [2.686, -5.724, 9.227], [0.05, -1.483, 9.227], [5.321, -9.966, 9.227], [-0.389, -6.866, 9.991], [-3.046, -2.641, 10.028], [2.244, -11.118, 10.003], [-1.846, -12.151, 10.003], [-4.495, -7.924, 10.028], [0.799, -16.395, 9.992], [-1.757, -8.991, 11.472], [-4.582, -4.984, 11.458], [0.71, -13.36, 11.494], [2.297, -8.29, 11.493], [-0.443, -4.018, 11.456], [5.118, -12.437, 11.471], [-1.299, -12.495, 12.291], [-3.926, -8.521, 12.299], [1.285, -16.906, 12.231], [2.531, -7.148, 12.044], [-0.208, -3.032, 12.23], [5.295, -11.436, 12.248], [-0.779, -9.276, 12.245], [-3.588, -5.21, 12.226], [1.839, -13.654, 12.042], [1.636, -6.217, 11.998], [-0.946, -1.995, 12.23], [4.534, -10.412, 12.204], [2.18, -10.474, 12.295], [-0.63, -6.205, 12.232], [-3.326, -1.868, 12.303], [-0.198, -10.412, 12.198], [-2.985, -6.331, 12.222], [2.279, -14.867, 11.996], [3.652, -6.883, 12.586], [0.842, -3.103, 13.006], [6.324, -11.437, 13.048], [-0.323, -8.355, 13.047], [-3.18, -4.236, 12.996], [2.572, -12.764, 12.582], [-1.059, -19.036, 15.243], [-0.273, -16.441, 15.099], [1.032, -22.15, 15.242], [1.639, -19.398, 15.037], [2.46, -16.831, 15.239], [-3.713, -18.46, 15.272], [2.96, -25.389, 15.288], [3.666, -22.719, 15.272], [4.321, -20.083, 15.244], [-1.636, -21.742, 15.037], [4.908, -28.528, 15.303], [5.626, -25.884, 15.273], [6.367, -23.26, 15.303], [0.169, -24.769, 15.098], [8.316, -26.392, 15.287], [2.227, -28.025, 15.275], [-2.705, -20.08, 17.211], [-1.976, -17.419, 17.23], [-0.75, -23.224, 17.111], [-0.025, -20.594, 17.217], [0.71, -17.956, 17.111], [1.406, -15.31, 17.223], [1.218, -26.402, 17.215], [1.931, -23.769, 17.224], [2.658, -21.099, 17.211], [3.388, -18.467, 17.218], [3.211, -29.616, 17.246], [3.925, -26.955, 17.253], [4.638, -24.296, 17.245], [5.367, -21.626, 17.229], [6.636, -27.506, 17.215], [7.339, -24.836, 17.253], [-1.012, -19.001, 19.239], [-0.293, -16.35, 19.239], [0.965, -22.183, 19.239], [1.684, -19.532, 19.239], [2.402, -16.881, 19.239], [-3.707, -18.471, 19.239], [2.941, -25.364, 19.239], [3.66, -22.713, 19.239], [4.379, -20.062, 19.239], [-1.73, -21.652, 19.239], [4.918, -28.545, 19.239], [5.636, -25.894, 19.239], [6.355, -23.243, 19.239], [0.246, -24.834, 19.239], [8.332, -26.424, 19.239], [2.223, -28.015, 19.239], [-2.718, -20.062, 21.202], [-2.0, -17.411, 21.202], [-0.742, -23.243, 21.202], [-0.023, -20.592, 21.202], [0.695, -17.941, 21.202], [1.414, -15.29, 21.202], [1.234, -26.424, 21.202], [1.953, -23.773, 21.202], [2.672, -21.122, 21.202], [3.39, -18.471, 21.202], [3.211, -29.606, 21.202], [3.93, -26.955, 21.202], [4.648, -24.304, 21.202], [5.367, -21.652, 21.202], [6.625, -27.485, 21.202], [7.343, -24.834, 21.202]]}, "structure_relaxed_by_DFT": {"cell_angstrom": [[-6.827, -4.242, 0.0], [7.906, -12.725, 0.0], [0.0, 0.0, 26.702]], "elements": ["O", "O", "O", "O", "O", "O", "Ca", "Ca", "Ca", "C", "C", "C", "C", "C", "C", "O", "O", "O", "Ca", "Ca", "Ca", "O", "O", "O", "O", "O", "O", "O", "O", "O", "O", "O", "O", "O", "O", "O", "Ca", "Ca", "Ca", "C", "C", "C", "C", "C", "C", "O", "O", "O", "Ca", "Ca", "Ca", "O", "O", "O", "O", "O", "O", "O", "O", "O", "O", "O", "O", "O", "O", "O", "Ca", "Ca", "Ca", "C", "C", "C", "C", "C", "C", "O", "O", "O", "Ca", "Ca", "Ca", "O", "O", "O", "O", "O", "O", "O", "O", "O", "Pt", "Pt", "Pt", "Pt", "Pt", "Pt", "Pt", "Pt", "Pt", "Pt", "Pt", "Pt", "Pt", "Pt", "Pt", "Pt", "Pt", "Pt", "Pt", "Pt", "Pt", "Pt", "Pt", "Pt", "Pt", "Pt", "Pt", "Pt", "Pt", "Pt", "Pt", "Pt", "Pt", "Pt", "Pt", "Pt", "Pt", "Pt", "Pt", "Pt", "Pt", "Pt", "Pt", "Pt", "Pt", "Pt", "Pt", "Pt", "Pt", "Pt", "Pt", "Pt", "Pt", "Pt", "Pt", "Pt", "Pt", "Pt", "Pt", "Pt", "Pt", "Pt", "Pt", "Pt"], "positions_angstrom": [[-0.38, -8.112, 5.501], [-3.015, -3.87, 5.501], [2.256, -12.354, 5.501], [3.876, -7.35, 5.5], [1.241, -3.108, 5.5], [6.512, -11.592, 5.5], [0.221, -11.637, 6.257], [-2.414, -7.395, 6.257], [-5.049, -3.153, 6.257], [-2.728, -10.549, 6.18], [-5.363, -6.307, 6.18], [-0.093, -14.79, 6.18], [0.654, -8.376, 6.18], [-1.981, -4.134, 6.18], [3.29, -12.618, 6.18], [-3.488, -9.5, 6.097], [-6.123, -5.259, 6.097], [-0.853, -13.742, 6.097], [3.62, -9.492, 6.256], [0.985, -5.25, 6.256], [6.255, -13.734, 6.256], [1.256, -9.523, 6.095], [-1.379, -5.281, 6.095], [3.892, -13.764, 6.095], [-1.699, -10.497, 6.98], [-4.334, -6.256, 6.98], [0.937, -14.739, 6.98], [1.159, -7.477, 6.979], [-1.476, -3.235, 6.979], [3.794, -11.718, 6.979], [3.626, -8.748, 8.45], [0.991, -4.506, 8.45], [6.261, -12.989, 8.45], [-1.745, -7.721, 8.451], [-4.381, -3.479, 8.451], [0.89, -11.963, 8.451], [1.618, -7.813, 9.227], [-1.018, -3.572, 9.227], [4.253, -12.055, 9.227], [1.229, -10.995, 9.227], [-1.407, -6.753, 9.227], [-4.042, -2.511, 9.227], [4.642, -8.874, 9.227], [2.007, -4.632, 9.227], [-0.628, -0.39, 9.227], [0.55, -9.902, 9.227], [-2.085, -5.661, 9.227], [3.185, -14.144, 9.227], [-1.796, -9.934, 9.227], [-4.431, -5.692, 9.227], [0.839, -14.176, 9.227], [2.686, -5.724, 9.227], [0.05, -1.483, 9.227], [5.321, -9.966, 9.227], [-0.381, -6.863, 9.986], [-3.044, -2.643, 10.031], [2.249, -11.117, 10.001], [-1.843, -12.147, 10.002], [-4.497, -7.921, 10.032], [0.804, -16.389, 9.988], [-1.748, -8.953, 11.448], [-4.59, -4.989, 11.455], [0.724, -13.332, 11.503], [2.332, -8.291, 11.504], [-0.46, -4.03, 11.456], [5.144, -12.45, 11.446], [-1.317, -12.494, 12.26], [-3.933, -8.526, 12.259], [1.274, -16.907, 12.203], [2.54, -7.131, 12.031], [-0.216, -3.042, 12.224], [5.3, -11.446, 12.22], [-0.779, -9.265, 12.221], [-3.598, -5.21, 12.224], [1.857, -13.653, 12.034], [1.62, -6.223, 11.978], [-0.947, -1.999, 12.223], [4.533, -10.426, 12.166], [2.171, -10.491, 12.26], [-0.639, -6.22, 12.202], [-3.334, -1.873, 12.259], [-0.209, -10.408, 12.163], [-2.99, -6.33, 12.225], [2.27, -14.877, 11.982], [3.665, -6.822, 12.548], [0.839, -3.12, 12.992], [6.329, -11.439, 13.027], [-0.312, -8.35, 13.03], [-3.198, -4.23, 12.991], [2.624, -12.777, 12.555], [-1.044, -19.003, 15.255], [-0.31, -16.391, 15.094], [1.013, -22.193, 15.248], [1.688, -19.437, 15.033], [2.414, -16.831, 15.248], [-3.703, -18.473, 15.233], [2.976, -25.397, 15.269], [3.659, -22.71, 15.232], [4.362, -20.093, 15.255], [-1.647, -21.689, 15.036], [4.883, -28.526, 15.288], [5.634, -25.898, 15.233], [6.355, -23.282, 15.288], [0.2, -24.829, 15.096], [8.318, -26.381, 15.269], [2.217, -28.017, 15.233], [-2.707, -20.086, 17.172], [-1.985, -17.409, 17.198], [-0.75, -23.23, 17.118], [-0.025, -20.596, 17.172], [0.704, -17.954, 17.116], [1.397, -15.301, 17.19], [1.224, -26.41, 17.179], [1.935, -23.784, 17.189], [2.655, -21.102, 17.172], [3.386, -18.472, 17.17], [3.211, -29.618, 17.212], [3.926, -26.958, 17.216], [4.637, -24.298, 17.212], [5.375, -21.64, 17.198], [6.633, -27.502, 17.18], [7.339, -24.837, 17.216], [-1.016, -19.004, 19.16], [-0.298, -16.353, 19.16], [0.96, -22.186, 19.16], [1.679, -19.534, 19.16], [2.397, -16.884, 19.16], [-3.712, -18.474, 19.16], [2.936, -25.367, 19.16], [3.655, -22.716, 19.16], [4.374, -20.065, 19.16], [-1.735, -21.655, 19.16], [4.913, -28.548, 19.16], [5.632, -25.897, 19.16], [6.35, -23.246, 19.16], [0.241, -24.837, 19.16], [8.327, -26.427, 19.16], [2.218, -28.018, 19.16], [-2.723, -20.065, 21.122], [-2.005, -17.414, 21.122], [-0.747, -23.246, 21.122], [-0.028, -20.595, 21.122], [0.69, -17.944, 21.122], [1.409, -15.293, 21.122], [1.23, -26.427, 21.122], [1.948, -23.776, 21.122], [2.667, -21.125, 21.122], [3.385, -18.474, 21.122], [3.206, -29.609, 21.122], [3.925, -26.958, 21.122], [4.643, -24.306, 21.122], [5.362, -21.655, 21.122], [6.62, -27.488, 21.122], [7.338, -24.837, 21.122]]}, "run_times": ["search of a film's placings with PET-MAD (154 atoms): 150 s on 16 vCPUs (AMD EPYC).", "r²SCAN+rVV10 relaxation of a slab, 5 runs (64 to 154 atoms): 33 to 737 s each on 16 vCPUs (AMD EPYC).", "r²SCAN+rVV10 levels of a slab (154 atoms): 103 s on 16 vCPUs (AMD EPYC)."]}